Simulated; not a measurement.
{"formula": "PdGaSb", "space_group": "P4_2/mmc", "property": "band gap", "method": {"name": "HSE06, without phonons or spin–orbit coupling, but for the values that name the coupling", "program": "dft", "known_error": "In our tests HSE06 closed several narrow gaps, of up to 0.3 eV, and an optical one of 0.75 eV. A zero can also be false where the real crystal has a lower symmetry."}, "structure": {"cell": {"a": 4.383, "c": 6.464}, "sites": [["Pd", "2c", 0, 0.5, 0], ["Ga", "2e", 0, 0, 0.25], ["Sb", "2f", 0.5, 0.5, 0.25]], "relaxed_in": "r²SCAN", "starting_structure": "a calculated one from the Alexandria database"}, "values": {"band_gap_eV": 0.0, "band_gap_with_spin_orbit_eV": 0.0}, "ground_state": {"method": "r²SCAN", "program": "dft", "energy_above_hull_meV_per_atom": 144, "band_gap_eV": 0.0, "band_gap_with_spin_orbit_eV": 0.0, "magnetic_order": "none"}, "notes_on_the_results": {"notes": ["When HSE06 is made self-consistent with spin–orbit coupling, there is still no gap."]}, "run_times": {"this_property": ["HSE06 single point with band energies (6 atoms, 108 k-points, bands at 4 k-points): 27 s on 16 vCPUs (Intel Xeon).", "r²SCAN+SOC single point with band energies (6 atoms, 216 k-points, with a search for the band edges over many further k-points): 8 s on 16 vCPUs (AMD EPYC).", "HSE06+SOC single point (6 atoms, 108 k-points): 1.9 min on 16 vCPUs (Intel Xeon).", "Together these used 40 vCPU-minutes."]}}